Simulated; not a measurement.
{"material": "amorphous Ti₀.₇Nb₀.₃O₁.₈₄N₀.₂ on GaN", "family": "amorphous insulators on GaN and silicon carbide", "design": {"channel": "GaN", "host": "Ti", "guest": "Nb", "share": 0.3, "nitrogen": 0.1}, "what": "one periodic stack of amorphous Ti₀.₇Nb₀.₃O₁.₈₄N₀.₂ and GaN(0001), with two interfaces", "formula": "Ga120Nb11Ti26H18N129O75", "method": "Quenched from the melt with the learned potential PET-MAD, and partly relaxed in r²SCAN with the channel's inner planes held. The barriers use this stack's line-up, HSE06 edges for the channel, and dielectric-dependent PBE0 edges for the vibrating glass. The channel is two mirrored halves, whose backs are capped with hydrogen and face each other across a gap.", "check_against_measurements": {"summary": "Barriers for holes were compared with 18 photoemission values from three groups, mostly of simple oxides on GaN. A change of insulator within one group's values was 0.63 eV off, against 1.03 eV for predicting no change, but among the metal oxides alone it was hardly better than predicting no change. Barriers for electrons failed the same check (1.6 eV off, no better than no change), and oxynitrides, the interface's own dipole and the other properties are unchecked.", "properties": {"barrier for holes": {"bar": "missed, with an error in a change of 0.63 eV, where 0.5 was allowed and predicting no change gives 1.03", "least_change_taken_as_resolved": "0.65 eV"}}, "failed": {"barrier for electrons": "an error in a change of 1.63 eV, against a bar of 0.50 and 1.60 for predicting no change"}}, "known_limit": "Against 12 measured cases on GaN and SiC, ten of this method's conduction edges were within about 0.8 eV, as often high as low. MgO's was about 3 eV too low, and that of an oxide of Al and Ti 1.5 eV too high. So a change in the barrier for electrons between insulators was no better than predicting none.", "caveats": ["By our own rule, a cell is partly crystallised if its cations' strongest Bragg peak is over half a perfect crystal's. Glassy ones have 0.15 to 0.4 of it, and some lie between.", "The hybrid's gaps of these glasses can miss those of real films by about 2 eV either way. Silica's is 9.9 eV against a measured 8.9 (Afanas'ev and Stesmans, 2000), and MgO's barriers on GaN are 2.3 eV for holes and 0.1 for electrons, against a measured 1.2 and 2.8 (Supardan and colleagues, 2019)."], "against_photoemission": "This very pair wasn't compared. In the check's TiO₂ on GaN, the insulator's conduction edge over the channel's valence edge is 0.53 eV above one group's measured value, and the barrier for holes is 0.34 eV above one group's measured value. Nitrogen moves the valence edge, and this design may miss by another amount.", "quench_ps": 13.8, "partly_crystallised": false, "strongest_bragg_peak_of_the_cations": 0.321, "barriers_ev": {"electrons": 0.788, "holes": 0.157}, "r2scan_gap_at_one_k_point_ev": 2.165, "largest_force_left_ev_angstrom": 0.367, "structure_from_learned_potential": {"lattice_angstrom": [[9.567, 5.524, 0.0], [-9.567, 5.524, 0.0], [0.0, 0.0, 47.0]], "sites_fractional": [["Ga", 0.0039, 0.4987, 0.5977], ["Ga", 0.1706, 0.8334, 0.5965], ["Ga", 0.0021, 0.0008, 0.5957], ["Ga", 0.169, 0.3321, 0.5961], ["Ga", 0.3343, 0.6639, 0.5964], ["Ga", 0.3338, 0.1641, 0.5979], ["Ga", 0.5015, 0.498, 0.5958], ["Ga", 0.6712, 0.8326, 0.5969], ["Ga", 0.5045, 0.9976, 0.5969], ["Ga", 0.67, 0.3359, 0.5976], ["Ga", 0.8342, 0.6651, 0.5979], ["Ga", 0.8379, 0.1662, 0.5969], ["N", 0.1681, 0.6666, 0.5832], ["N", 0.3387, 0.001, 0.5836], ["N", 0.1695, 0.1654, 0.5827], ["N", 0.3356, 0.4992, 0.5827], ["N", 0.5026, 0.8301, 0.5832], ["N", 0.5006, 0.3295, 0.5834], ["N", 0.6681, 0.6647, 0.5832], ["N", 0.8355, 0.0, 0.5823], ["N", 0.6701, 0.1679, 0.5846], ["N", 0.8385, 0.5013, 0.5839], ["N", 0.0019, 0.8317, 0.584], ["N", 0.0017, 0.3323, 0.583], ["Ga", 0.1666, 0.6664, 0.5418], ["Ga", 0.3343, 0.0006, 0.5419], ["Ga", 0.1673, 0.1666, 0.5415], ["Ga", 0.3336, 0.5, 0.5415], ["Ga", 0.5004, 0.8327, 0.5418], ["Ga", 0.4998, 0.3323, 0.5419], ["Ga", 0.667, 0.6666, 0.5418], ["Ga", 0.8335, 0.0001, 0.5414], ["Ga", 0.6673, 0.1671, 0.5423], ["Ga", 0.8344, 0.5005, 0.5422], ["Ga", 0.0, 0.8327, 0.542], ["Ga", 0.0, 0.3332, 0.5417], ["N", 0.0, 0.5, 0.5281], ["N", 0.1667, 0.8333, 0.5281], ["N", 0.0, 0.0, 0.5281], ["N", 0.1667, 0.3333, 0.5281], ["N", 0.3333, 0.6667, 0.5281], ["N", 0.3333, 0.1667, 0.5281], ["N", 0.5, 0.5, 0.5281], ["N", 0.6667, 0.8333, 0.5281], ["N", 0.5, 0.0, 0.5281], ["N", 0.6667, 0.3333, 0.5281], ["N", 0.8333, 0.6667, 0.5281], ["N", 0.8333, 0.1667, 0.5281], ["Ga", 0.0, 0.5, 0.4865], ["Ga", 0.1667, 0.8333, 0.4865], ["Ga", 0.0, 0.0, 0.4865], ["Ga", 0.1667, 0.3333, 0.4865], ["Ga", 0.3333, 0.6667, 0.4865], ["Ga", 0.3333, 0.1667, 0.4865], ["Ga", 0.5, 0.5, 0.4865], ["Ga", 0.6667, 0.8333, 0.4865], ["Ga", 0.5, 0.0, 0.4865], ["Ga", 0.6667, 0.3333, 0.4865], ["Ga", 0.8333, 0.6667, 0.4865], ["Ga", 0.8333, 0.1667, 0.4865], ["N", 0.1667, 0.6667, 0.4728], ["N", 0.3333, 1.0, 0.4728], ["N", 0.1667, 0.1667, 0.4728], ["N", 0.3333, 0.5, 0.4728], ["N", 0.5, 0.8333, 0.4728], ["N", 0.5, 0.3333, 0.4728], ["N", 0.6667, 0.6667, 0.4728], ["N", 0.8333, 1.0, 0.4728], ["N", 0.6667, 0.1667, 0.4728], ["N", 0.8333, 0.5, 0.4728], ["N", 0.0, 0.8333, 0.4728], ["N", 1.0, 0.3333, 0.4728], ["Ga", 0.1667, 0.6667, 0.4312], ["Ga", 0.3333, 1.0, 0.4312], ["Ga", 0.1667, 0.1667, 0.4312], ["Ga", 0.3333, 0.5, 0.4312], ["Ga", 0.5, 0.8333, 0.4312], ["Ga", 0.5, 0.3333, 0.4312], ["Ga", 0.6667, 0.6667, 0.4312], ["Ga", 0.8333, 1.0, 0.4312], ["Ga", 0.6667, 0.1667, 0.4312], ["Ga", 0.8333, 0.5, 0.4312], ["Ga", 0.0, 0.8333, 0.4312], ["Ga", 1.0, 0.3333, 0.4312], ["N", 0.0, 0.5, 0.4176], ["N", 0.1667, 0.8333, 0.4176], ["N", 0.0, 0.0, 0.4176], ["N", 0.1667, 0.3333, 0.4176], ["N", 0.3333, 0.6667, 0.4176], ["N", 0.3333, 0.1667, 0.4176], ["N", 0.5, 0.5, 0.4176], ["N", 0.6667, 0.8333, 0.4176], ["N", 0.5, 0.0, 0.4176], ["N", 0.6667, 0.3333, 0.4176], ["N", 0.8333, 0.6667, 0.4176], ["N", 0.8333, 0.1667, 0.4176], ["Ga", 0.0, 0.5, 0.3759], ["Ga", 0.1667, 0.8333, 0.3759], ["Ga", 0.0, 0.0, 0.3759], ["Ga", 0.1667, 0.3333, 0.3759], ["Ga", 0.3333, 0.6667, 0.3759], ["Ga", 0.3333, 0.1667, 0.3759], ["Ga", 0.5, 0.5, 0.3759], ["Ga", 0.6667, 0.8333, 0.3759], ["Ga", 0.5, 0.0, 0.3759], ["Ga", 0.6667, 0.3333, 0.3759], ["Ga", 0.8333, 0.6667, 0.3759], ["Ga", 0.8333, 0.1667, 0.3759], ["N", 0.1667, 0.6667, 0.3623], ["N", 0.3333, 1.0, 0.3623], ["N", 0.1667, 0.1667, 0.3623], ["N", 0.3333, 0.5, 0.3623], ["N", 0.5, 0.8333, 0.3623], ["N", 0.5, 0.3333, 0.3623], ["N", 0.6667, 0.6667, 0.3623], ["N", 0.8333, 1.0, 0.3623], ["N", 0.6667, 0.1667, 0.3623], ["N", 0.8333, 0.5, 0.3623], ["N", 0.0, 0.8333, 0.3623], ["N", 1.0, 0.3333, 0.3623], ["H", 0.3333, 1.0, 0.3406], ["H", 0.1667, 0.1667, 0.3406], ["H", 0.3333, 0.5, 0.3406], ["H", 0.5, 0.8333, 0.3406], ["H", 0.6667, 0.6667, 0.3406], ["H", 0.6667, 0.1667, 0.3406], ["H", 0.8333, 0.5, 0.3406], ["H", 0.0, 0.8333, 0.3406], ["H", 1.0, 0.3333, 0.3406], ["Ga", 1.0, 0.5007, 0.0025], ["Ga", 0.1685, 0.8363, 0.998], ["Ga", 0.0008, 0.0031, 0.001], ["Ga", 0.1637, 0.335, 0.0009], ["Ga", 0.3318, 0.6696, 0.999], ["Ga", 0.3292, 0.1661, 0.0009], ["Ga", 0.4961, 0.5059, 0.9999], ["Ga", 0.6717, 0.84, 0.9968], ["Ga", 0.4977, 0.0026, 0.998], ["Ga", 0.6655, 0.3358, 0.0062], ["Ga", 0.8356, 0.6728, 0.0023], ["Ga", 0.8363, 0.1687, 0.9998], ["N", 0.1664, 0.6707, 0.0136], ["N", 0.3325, 0.0002, 0.0138], ["N", 0.1666, 0.171, 0.0143], ["N", 0.3303, 0.5028, 0.0142], ["N", 0.502, 0.837, 0.0112], ["N", 0.498, 0.337, 0.0128], ["N", 0.6651, 0.6704, 0.0138], ["N", 0.8324, 0.002, 0.0141], ["N", 0.6668, 0.1681, 0.0127], ["N", 0.8322, 0.5023, 0.0145], ["N", 0.0055, 0.8379, 0.0137], ["N", 0.9979, 0.334, 0.0147], ["Ga", 0.1678, 0.6684, 0.0551], ["Ga", 0.3329, 0.999, 0.055], ["Ga", 0.1663, 0.1672, 0.0555], ["Ga", 0.3327, 0.5007, 0.0553], ["Ga", 0.5009, 0.8336, 0.0539], ["Ga", 0.4981, 0.334, 0.0557], ["Ga", 0.666, 0.6679, 0.055], ["Ga", 0.8326, 0.9993, 0.0551], ["Ga", 0.6666, 0.1648, 0.0555], ["Ga", 0.8344, 0.5015, 0.0565], ["Ga", 0.0022, 0.8348, 0.0553], ["Ga", 0.9999, 0.3328, 0.0558], ["N", 0.0, 0.5, 0.0689], ["N", 0.1667, 0.8333, 0.0689], ["N", 0.0, 0.0, 0.0689], ["N", 0.1667, 0.3333, 0.0689], ["N", 0.3333, 0.6667, 0.0689], ["N", 0.3333, 0.1667, 0.0689], ["N", 0.5, 0.5, 0.0689], ["N", 0.6667, 0.8333, 0.0689], ["N", 0.5, 0.0, 0.0689], ["N", 0.6667, 0.3333, 0.0689], ["N", 0.8333, 0.6667, 0.0689], ["N", 0.8333, 0.1667, 0.0689], ["Ga", 0.0, 0.5, 0.1105], ["Ga", 0.1667, 0.8333, 0.1105], ["Ga", 0.0, 0.0, 0.1105], ["Ga", 0.1667, 0.3333, 0.1105], ["Ga", 0.3333, 0.6667, 0.1105], ["Ga", 0.3333, 0.1667, 0.1105], ["Ga", 0.5, 0.5, 0.1105], ["Ga", 0.6667, 0.8333, 0.1105], ["Ga", 0.5, 0.0, 0.1105], ["Ga", 0.6667, 0.3333, 0.1105], ["Ga", 0.8333, 0.6667, 0.1105], ["Ga", 0.8333, 0.1667, 0.1105], ["N", 0.1667, 0.6667, 0.1241], ["N", 0.3333, 1.0, 0.1241], ["N", 0.1667, 0.1667, 0.1241], ["N", 0.3333, 0.5, 0.1241], ["N", 0.5, 0.8333, 0.1241], ["N", 0.5, 0.3333, 0.1241], ["N", 0.6667, 0.6667, 0.1241], ["N", 0.8333, 1.0, 0.1241], ["N", 0.6667, 0.1667, 0.1241], ["N", 0.8333, 0.5, 0.1241], ["N", 0.0, 0.8333, 0.1241], ["N", 1.0, 0.3333, 0.1241], ["Ga", 0.1667, 0.6667, 0.1658], ["Ga", 0.3333, 1.0, 0.1658], ["Ga", 0.1667, 0.1667, 0.1658], ["Ga", 0.3333, 0.5, 0.1658], ["Ga", 0.5, 0.8333, 0.1658], ["Ga", 0.5, 0.3333, 0.1658], ["Ga", 0.6667, 0.6667, 0.1658], ["Ga", 0.8333, 1.0, 0.1658], ["Ga", 0.6667, 0.1667, 0.1658], ["Ga", 0.8333, 0.5, 0.1658], ["Ga", 0.0, 0.8333, 0.1658], ["Ga", 1.0, 0.3333, 0.1658], ["N", 0.0, 0.5, 0.1794], ["N", 0.1667, 0.8333, 0.1794], ["N", 0.0, 0.0, 0.1794], ["N", 0.1667, 0.3333, 0.1794], ["N", 0.3333, 0.6667, 0.1794], ["N", 0.3333, 0.1667, 0.1794], ["N", 0.5, 0.5, 0.1794], ["N", 0.6667, 0.8333, 0.1794], ["N", 0.5, 0.0, 0.1794], ["N", 0.6667, 0.3333, 0.1794], ["N", 0.8333, 0.6667, 0.1794], ["N", 0.8333, 0.1667, 0.1794], ["Ga", 0.0, 0.5, 0.221], ["Ga", 0.1667, 0.8333, 0.221], ["Ga", 0.0, 0.0, 0.221], ["Ga", 0.1667, 0.3333, 0.221], ["Ga", 0.3333, 0.6667, 0.221], ["Ga", 0.3333, 0.1667, 0.221], ["Ga", 0.5, 0.5, 0.221], ["Ga", 0.6667, 0.8333, 0.221], ["Ga", 0.5, 0.0, 0.221], ["Ga", 0.6667, 0.3333, 0.221], ["Ga", 0.8333, 0.6667, 0.221], ["Ga", 0.8333, 0.1667, 0.221], ["N", 0.1667, 0.6667, 0.2347], ["N", 0.3333, 1.0, 0.2347], ["N", 0.1667, 0.1667, 0.2347], ["N", 0.3333, 0.5, 0.2347], ["N", 0.5, 0.8333, 0.2347], ["N", 0.5, 0.3333, 0.2347], ["N", 0.6667, 0.6667, 0.2347], ["N", 0.8333, 1.0, 0.2347], ["N", 0.6667, 0.1667, 0.2347], ["N", 0.8333, 0.5, 0.2347], ["N", 0.0, 0.8333, 0.2347], ["N", 1.0, 0.3333, 0.2347], ["H", 0.3333, 1.0, 0.2564], ["H", 0.1667, 0.1667, 0.2564], ["H", 0.3333, 0.5, 0.2564], ["H", 0.5, 0.8333, 0.2564], ["H", 0.6667, 0.6667, 0.2564], ["H", 0.6667, 0.1667, 0.2564], ["H", 0.8333, 0.5, 0.2564], ["H", 0.0, 0.8333, 0.2564], ["H", 1.0, 0.3333, 0.2564], ["O", 0.725, 0.2269, 0.7951], ["O", 0.7064, 0.8536, 0.6353], ["Ti", 0.1242, 0.5105, 0.8171], ["O", 0.6507, 0.9238, 0.8877], ["N", 0.5171, 0.8317, 0.6821], ["Ti", 0.4835, 0.2928, 0.7188], ["Ti", 0.2582, 0.9354, 0.8288], ["O", 0.8021, 0.6532, 0.8176], ["O", 0.8506, 0.9965, 0.6774], ["O", 0.6685, 0.6717, 0.6793], ["Ti", 0.7225, 0.0464, 0.857], ["N", 0.3297, 0.4703, 0.6843], ["O", 0.6172, 0.3963, 0.8203], ["O", 0.0332, 0.3974, 0.7884], ["Ti", 0.86, 0.8468, 0.6585], ["Ti", 0.5331, 0.996, 0.7144], ["Nb", 0.3747, 0.2162, 0.8744], ["Ti", 0.3416, 0.3377, 0.655], ["O", 0.1609, 0.3578, 0.9617], ["O", 0.0053, 0.002, 0.6353], ["N", 0.1756, 0.3305, 0.6363], ["O", 0.9205, 0.883, 0.845], ["N", 0.3856, 0.1256, 0.8421], ["O", 0.6873, 0.4665, 0.9351], ["O", 0.3264, 0.2921, 0.7295], ["O", 0.4229, 0.6281, 0.9057], ["Nb", 0.3503, 0.8308, 0.6608], ["O", 0.7852, 0.5045, 0.6903], ["Ti", 0.1931, 0.3039, 0.7095], ["O", 0.5157, 0.9677, 0.6359], ["O", 0.1102, 0.8735, 0.8043], ["O", 0.8754, 0.6674, 0.7458], ["Ti", 0.0065, 0.1741, 0.6583], ["O", 0.5644, 0.7217, 0.7943], ["Ti", 0.1925, 0.9847, 0.6631], ["O", 0.386, 0.4313, 0.7798], ["O", 0.1877, 0.8326, 0.9569], ["O", 0.3127, 0.1427, 0.9625], ["O", 0.5043, 0.3548, 0.6819], ["O", 0.3043, 0.6265, 0.8018], ["O", 0.9083, 0.1207, 0.8592], ["Ti", 0.8282, 0.5061, 0.7277], ["O", 0.1346, 0.5046, 0.9199], ["Ti", 0.9879, 0.0228, 0.8727], ["Nb", 0.2136, 0.6903, 0.7288], ["Nb", 0.6792, 0.6664, 0.9449], ["N", 0.4842, 0.534, 0.9599], ["O", 0.6451, 0.6819, 0.8514], ["O", 0.0049, 0.0205, 0.9624], ["O", 0.3807, 0.1105, 0.9065], ["Ti", 0.1031, 0.6344, 0.9399], ["O", 0.4036, 0.826, 0.7319], ["O", 0.1584, 0.4308, 0.8486], ["O", 0.2733, 0.3708, 0.9082], ["Ti", 0.4659, 0.7726, 0.8216], ["O", 0.8382, 0.3362, 0.9123], ["O", 0.615, 0.3757, 0.8794], ["O", 0.8469, 0.1505, 0.6366], ["Ti", 0.5843, 0.7402, 0.8832], ["O", 0.6662, 0.912, 0.8294], ["O", 0.1708, 0.1729, 0.681], ["O", 0.0353, 0.6037, 0.8271], ["O", 0.2965, 0.6511, 0.9598], ["Ti", 0.6813, 0.4964, 0.6598], ["O", 0.9871, 0.4945, 0.9635], ["Nb", 0.4106, 0.5873, 0.7682], ["Ti", 0.645, 0.2051, 0.7587], ["O", 0.494, 0.4735, 0.6353], ["O", 0.0326, 0.4897, 0.6363], ["N", 0.2301, 0.544, 0.7464], ["O", 0.395, 0.8888, 0.8211], ["O", 0.6695, 0.1003, 0.6867], ["O", 0.1803, 0.1381, 0.8731], ["O", 0.6471, 0.0524, 0.7451], ["Ti", 0.6514, 0.5148, 0.8501], ["O", 0.9801, 0.1896, 0.9151], ["O", 0.8387, 0.5921, 0.8675], ["O", 0.1488, 0.7706, 0.7548], ["O", 0.6832, 0.6775, 0.9054], ["O", 0.9741, 0.6266, 0.9159], ["O", 0.0834, 0.9803, 0.7428], ["Ti", 0.7664, 0.8018, 0.8153], ["O", 0.0446, 0.3217, 0.6815], ["O", 0.9175, 0.9389, 0.9064], ["O", 0.4893, 0.1325, 0.7254], ["N", 0.3199, 0.9541, 0.6837], ["Nb", 0.5033, 0.6523, 0.6928], ["O", 0.8271, 0.341, 0.746], ["Ti", 0.1635, 0.491, 0.658], ["O", 0.4818, 0.025, 0.9596], ["Nb", 0.3106, 0.4766, 0.8736], ["O", 0.3146, 0.6549, 0.6357], ["O", 0.48, 0.1512, 0.7834], ["O", 0.8364, 0.6859, 0.9639], ["Nb", 0.5771, 0.2128, 0.8175], ["O", 0.2062, 0.8579, 0.6357], ["Ti", 0.9681, 0.7168, 0.8404], ["Ti", 0.0219, 0.3947, 0.7492], ["O", 0.145, 0.8423, 0.8577], ["O", 0.6855, 0.376, 0.6359], ["O", 0.3133, 0.1594, 0.6379], ["Nb", 0.0157, 0.8388, 0.7649], ["O", 0.0126, 0.5353, 0.7234], ["O", 0.5193, 0.6369, 0.7318], ["O", 0.417, 0.6802, 0.856], ["O", 0.0167, 0.8651, 0.6769], ["Nb", 0.3149, 0.5016, 0.9399], ["Ti", 0.3373, 0.0236, 0.9423], ["Ti", 0.9739, 0.319, 0.9341], ["O", 0.8574, 0.172, 0.9608], ["Nb", 0.7862, 0.4689, 0.905], ["O", 0.6334, 0.3891, 0.7417], ["Ti", 0.6848, 0.9944, 0.66], ["Ti", 0.8817, 0.0153, 0.9388], ["N", 0.4271, 0.4175, 0.8594], ["O", 0.8707, 0.8718, 0.7853], ["O", 0.8153, 0.6703, 0.6374], ["O", 0.0523, 0.2623, 0.7353], ["O", 0.6513, 0.156, 0.8502], ["O", 0.2217, 0.6615, 0.6849], ["N", 0.7078, 0.848, 0.9564]]}, "structure_after_r2scan": {"lattice_angstrom": [[9.567, 5.524, 0.0], [-9.567, 5.524, 0.0], [0.0, 0.0, 47.0]], "sites_fractional": [["Ga", 0.0009, 0.4974, 0.5973], ["Ga", 0.167, 0.8317, 0.5962], ["Ga", 0.9988, 0.9995, 0.5961], ["Ga", 0.1657, 0.3307, 0.5961], ["Ga", 0.3313, 0.6628, 0.5969], ["Ga", 0.3307, 0.1629, 0.5975], ["Ga", 0.4982, 0.4968, 0.5961], ["Ga", 0.6683, 0.8315, 0.5969], ["Ga", 0.5008, 0.9955, 0.5973], ["Ga", 0.667, 0.3345, 0.5976], ["Ga", 0.8309, 0.6636, 0.598], ["Ga", 0.8348, 0.1648, 0.5968], ["N", 0.1658, 0.6655, 0.5831], ["N", 0.3359, 0.9995, 0.5837], ["N", 0.1664, 0.1638, 0.5826], ["N", 0.3332, 0.4987, 0.5828], ["N", 0.4998, 0.8291, 0.5834], ["N", 0.4979, 0.3287, 0.5834], ["N", 0.6653, 0.6633, 0.5833], ["N", 0.8331, 0.9988, 0.5823], ["N", 0.6667, 0.166, 0.5847], ["N", 0.8355, 0.5002, 0.5839], ["N", 0.9987, 0.8306, 0.584], ["N", 0.9988, 0.331, 0.5828], ["Ga", 0.1665, 0.6663, 0.5418], ["Ga", 0.3341, 0.0006, 0.542], ["Ga", 0.1668, 0.1664, 0.5416], ["Ga", 0.3335, 0.5001, 0.5416], ["Ga", 0.5, 0.8325, 0.542], ["Ga", 0.4996, 0.3324, 0.542], ["Ga", 0.6666, 0.6664, 0.5419], ["Ga", 0.8334, 0.0, 0.5415], ["Ga", 0.6668, 0.1668, 0.5424], ["Ga", 0.834, 0.5005, 0.5422], ["Ga", 0.9995, 0.8327, 0.5421], ["Ga", 0.9998, 0.3331, 0.5417], ["N", 0.0, 0.5, 0.5281], ["N", 0.1667, 0.8333, 0.5281], ["N", 0.0, 0.0, 0.5281], ["N", 0.1667, 0.3333, 0.5281], ["N", 0.3333, 0.6667, 0.5281], ["N", 0.3333, 0.1667, 0.5281], ["N", 0.5, 0.5, 0.5281], ["N", 0.6667, 0.8333, 0.5281], ["N", 0.5, 0.0, 0.5281], ["N", 0.6667, 0.3333, 0.5281], ["N", 0.8333, 0.6667, 0.5281], ["N", 0.8333, 0.1667, 0.5281], ["Ga", 0.0, 0.5, 0.4865], ["Ga", 0.1667, 0.8333, 0.4865], ["Ga", 0.0, 0.0, 0.4865], ["Ga", 0.1667, 0.3333, 0.4865], ["Ga", 0.3333, 0.6667, 0.4865], ["Ga", 0.3333, 0.1667, 0.4865], ["Ga", 0.5, 0.5, 0.4865], ["Ga", 0.6667, 0.8333, 0.4865], ["Ga", 0.5, 0.0, 0.4865], ["Ga", 0.6667, 0.3333, 0.4865], ["Ga", 0.8333, 0.6667, 0.4865], ["Ga", 0.8333, 0.1667, 0.4865], ["N", 0.1667, 0.6667, 0.4728], ["N", 0.3333, 1.0, 0.4728], ["N", 0.1667, 0.1667, 0.4728], ["N", 0.3333, 0.5, 0.4728], ["N", 0.5, 0.8333, 0.4728], ["N", 0.5, 0.3333, 0.4728], ["N", 0.6667, 0.6667, 0.4728], ["N", 0.8333, 1.0, 0.4728], ["N", 0.6667, 0.1667, 0.4728], ["N", 0.8333, 0.5, 0.4728], ["N", 0.0, 0.8333, 0.4728], ["N", 1.0, 0.3333, 0.4728], ["Ga", 0.1667, 0.6667, 0.4312], ["Ga", 0.3333, 1.0, 0.4312], ["Ga", 0.1667, 0.1667, 0.4312], ["Ga", 0.3333, 0.5, 0.4312], ["Ga", 0.5, 0.8333, 0.4312], ["Ga", 0.5, 0.3333, 0.4312], ["Ga", 0.6667, 0.6667, 0.4312], ["Ga", 0.8333, 1.0, 0.4312], ["Ga", 0.6667, 0.1667, 0.4312], ["Ga", 0.8333, 0.5, 0.4312], ["Ga", 0.0, 0.8333, 0.4312], ["Ga", 1.0, 0.3333, 0.4312], ["N", 0.0, 0.5, 0.4176], ["N", 0.1667, 0.8333, 0.4176], ["N", 0.0, 0.0, 0.4176], ["N", 0.1667, 0.3333, 0.4176], ["N", 0.3333, 0.6667, 0.4176], ["N", 0.3333, 0.1667, 0.4176], ["N", 0.5, 0.5, 0.4176], ["N", 0.6667, 0.8333, 0.4176], ["N", 0.5, 0.0, 0.4176], ["N", 0.6667, 0.3333, 0.4176], ["N", 0.8333, 0.6667, 0.4176], ["N", 0.8333, 0.1667, 0.4176], ["Ga", 0.0, 0.5, 0.3759], ["Ga", 0.1667, 0.8333, 0.3759], ["Ga", 0.0, 0.0, 0.3759], ["Ga", 0.1667, 0.3333, 0.3759], ["Ga", 0.3333, 0.6667, 0.3759], ["Ga", 0.3333, 0.1667, 0.3759], ["Ga", 0.5, 0.5, 0.3759], ["Ga", 0.6667, 0.8333, 0.3759], ["Ga", 0.5, 0.0, 0.3759], ["Ga", 0.6667, 0.3333, 0.3759], ["Ga", 0.8333, 0.6667, 0.3759], ["Ga", 0.8333, 0.1667, 0.3759], ["N", 0.1667, 0.6667, 0.3623], ["N", 0.3333, 1.0, 0.3623], ["N", 0.1667, 0.1667, 0.3623], ["N", 0.3333, 0.5, 0.3623], ["N", 0.5, 0.8333, 0.3623], ["N", 0.5, 0.3333, 0.3623], ["N", 0.6667, 0.6667, 0.3623], ["N", 0.8333, 1.0, 0.3623], ["N", 0.6667, 0.1667, 0.3623], ["N", 0.8333, 0.5, 0.3623], ["N", 0.0, 0.8333, 0.3623], ["N", 1.0, 0.3333, 0.3623], ["H", 0.3333, 1.0, 0.3406], ["H", 0.1667, 0.1667, 0.3406], ["H", 0.3333, 0.5, 0.3406], ["H", 0.5, 0.8333, 0.3406], ["H", 0.6667, 0.6667, 0.3406], ["H", 0.6667, 0.1667, 0.3406], ["H", 0.8333, 0.5, 0.3406], ["H", 0.0, 0.8333, 0.3406], ["H", 1.0, 0.3333, 0.3406], ["Ga", 0.9999, 0.4994, 0.0024], ["Ga", 0.1684, 0.8349, 0.9978], ["Ga", 0.0018, 0.0023, 0.001], ["Ga", 0.1644, 0.3347, 0.0006], ["Ga", 0.331, 0.6685, 0.9989], ["Ga", 0.3298, 0.1653, 0.0004], ["Ga", 0.497, 0.5052, 0.9999], ["Ga", 0.6716, 0.8382, 0.9969], ["Ga", 0.4984, 0.0017, 0.998], ["Ga", 0.6668, 0.336, 0.0052], ["Ga", 0.8359, 0.6721, 0.0019], ["Ga", 0.8374, 0.1677, 0.9993], ["N", 0.1659, 0.6696, 0.0137], ["N", 0.3328, 0.9995, 0.0137], ["N", 0.1678, 0.1708, 0.0142], ["N", 0.3307, 0.5023, 0.0141], ["N", 0.5018, 0.8359, 0.0114], ["N", 0.4988, 0.3359, 0.0127], ["N", 0.6659, 0.6695, 0.014], ["N", 0.8333, 0.0015, 0.014], ["N", 0.6681, 0.1681, 0.0123], ["N", 0.8328, 0.5019, 0.0145], ["N", 0.0057, 0.837, 0.0138], ["N", 0.9984, 0.3329, 0.0147], ["Ga", 0.1677, 0.6683, 0.055], ["Ga", 0.3328, 0.9989, 0.0548], ["Ga", 0.1665, 0.1674, 0.0554], ["Ga", 0.3326, 0.5006, 0.0552], ["Ga", 0.5007, 0.8334, 0.0539], ["Ga", 0.4983, 0.3339, 0.0555], ["Ga", 0.6662, 0.6678, 0.055], ["Ga", 0.8327, 0.9994, 0.055], ["Ga", 0.6668, 0.1649, 0.0552], ["Ga", 0.8342, 0.5014, 0.0562], ["Ga", 0.0021, 0.8345, 0.0552], ["Ga", 0.9999, 0.3326, 0.0556], ["N", 0.0, 0.5, 0.0689], ["N", 0.1667, 0.8333, 0.0689], ["N", 0.0, 0.0, 0.0689], ["N", 0.1667, 0.3333, 0.0689], ["N", 0.3333, 0.6667, 0.0689], ["N", 0.3333, 0.1667, 0.0689], ["N", 0.5, 0.5, 0.0689], ["N", 0.6667, 0.8333, 0.0689], ["N", 0.5, 0.0, 0.0689], ["N", 0.6667, 0.3333, 0.0689], ["N", 0.8333, 0.6667, 0.0689], ["N", 0.8333, 0.1667, 0.0689], ["Ga", 0.0, 0.5, 0.1105], ["Ga", 0.1667, 0.8333, 0.1105], ["Ga", 0.0, 0.0, 0.1105], ["Ga", 0.1667, 0.3333, 0.1105], ["Ga", 0.3333, 0.6667, 0.1105], ["Ga", 0.3333, 0.1667, 0.1105], ["Ga", 0.5, 0.5, 0.1105], ["Ga", 0.6667, 0.8333, 0.1105], ["Ga", 0.5, 0.0, 0.1105], ["Ga", 0.6667, 0.3333, 0.1105], ["Ga", 0.8333, 0.6667, 0.1105], ["Ga", 0.8333, 0.1667, 0.1105], ["N", 0.1667, 0.6667, 0.1241], ["N", 0.3333, 1.0, 0.1241], ["N", 0.1667, 0.1667, 0.1241], ["N", 0.3333, 0.5, 0.1241], ["N", 0.5, 0.8333, 0.1241], ["N", 0.5, 0.3333, 0.1241], ["N", 0.6667, 0.6667, 0.1241], ["N", 0.8333, 1.0, 0.1241], ["N", 0.6667, 0.1667, 0.1241], ["N", 0.8333, 0.5, 0.1241], ["N", 0.0, 0.8333, 0.1241], ["N", 1.0, 0.3333, 0.1241], ["Ga", 0.1667, 0.6667, 0.1658], ["Ga", 0.3333, 1.0, 0.1658], ["Ga", 0.1667, 0.1667, 0.1658], ["Ga", 0.3333, 0.5, 0.1658], ["Ga", 0.5, 0.8333, 0.1658], ["Ga", 0.5, 0.3333, 0.1658], ["Ga", 0.6667, 0.6667, 0.1658], ["Ga", 0.8333, 1.0, 0.1658], ["Ga", 0.6667, 0.1667, 0.1658], ["Ga", 0.8333, 0.5, 0.1658], ["Ga", 0.0, 0.8333, 0.1658], ["Ga", 1.0, 0.3333, 0.1658], ["N", 0.0, 0.5, 0.1794], ["N", 0.1667, 0.8333, 0.1794], ["N", 0.0, 0.0, 0.1794], ["N", 0.1667, 0.3333, 0.1794], ["N", 0.3333, 0.6667, 0.1794], ["N", 0.3333, 0.1667, 0.1794], ["N", 0.5, 0.5, 0.1794], ["N", 0.6667, 0.8333, 0.1794], ["N", 0.5, 0.0, 0.1794], ["N", 0.6667, 0.3333, 0.1794], ["N", 0.8333, 0.6667, 0.1794], ["N", 0.8333, 0.1667, 0.1794], ["Ga", 0.0, 0.5, 0.221], ["Ga", 0.1667, 0.8333, 0.221], ["Ga", 0.0, 0.0, 0.221], ["Ga", 0.1667, 0.3333, 0.221], ["Ga", 0.3333, 0.6667, 0.221], ["Ga", 0.3333, 0.1667, 0.221], ["Ga", 0.5, 0.5, 0.221], ["Ga", 0.6667, 0.8333, 0.221], ["Ga", 0.5, 0.0, 0.221], ["Ga", 0.6667, 0.3333, 0.221], ["Ga", 0.8333, 0.6667, 0.221], ["Ga", 0.8333, 0.1667, 0.221], ["N", 0.1667, 0.6667, 0.2347], ["N", 0.3333, 1.0, 0.2347], ["N", 0.1667, 0.1667, 0.2347], ["N", 0.3333, 0.5, 0.2347], ["N", 0.5, 0.8333, 0.2347], ["N", 0.5, 0.3333, 0.2347], ["N", 0.6667, 0.6667, 0.2347], ["N", 0.8333, 1.0, 0.2347], ["N", 0.6667, 0.1667, 0.2347], ["N", 0.8333, 0.5, 0.2347], ["N", 0.0, 0.8333, 0.2347], ["N", 1.0, 0.3333, 0.2347], ["H", 0.3333, 1.0, 0.2564], ["H", 0.1667, 0.1667, 0.2564], ["H", 0.3333, 0.5, 0.2564], ["H", 0.5, 0.8333, 0.2564], ["H", 0.6667, 0.6667, 0.2564], ["H", 0.6667, 0.1667, 0.2564], ["H", 0.8333, 0.5, 0.2564], ["H", 0.0, 0.8333, 0.2564], ["H", 1.0, 0.3333, 0.2564], ["O", 0.7118, 0.2164, 0.7948], ["O", 0.6984, 0.8508, 0.6353], ["Ti", 0.1141, 0.4798, 0.817], ["O", 0.639, 0.9154, 0.8882], ["N", 0.5055, 0.8263, 0.6821], ["Ti", 0.4715, 0.2856, 0.7184], ["Ti", 0.253, 0.9233, 0.8308], ["O", 0.8169, 0.659, 0.8218], ["O", 0.8422, 0.9941, 0.6772], ["O", 0.6619, 0.6694, 0.6787], ["Ti", 0.7091, 0.0361, 0.8571], ["N", 0.3182, 0.466, 0.6835], ["O", 0.6216, 0.3958, 0.8212], ["O", 0.0199, 0.3716, 0.788], ["Ti", 0.8463, 0.8367, 0.6593], ["Ti", 0.5201, 0.987, 0.7144], ["Nb", 0.3786, 0.211, 0.8753], ["Ti", 0.3302, 0.3317, 0.6545], ["O", 0.1627, 0.3548, 0.9615], ["O", 0.9981, 0.9988, 0.6356], ["N", 0.1702, 0.3295, 0.6361], ["O", 0.9335, 0.9102, 0.8492], ["N", 0.3751, 0.1187, 0.8423], ["O", 0.6856, 0.4583, 0.9361], ["O", 0.3182, 0.2922, 0.7291], ["O", 0.4174, 0.6266, 0.9059], ["Nb", 0.3313, 0.824, 0.6615], ["O", 0.775, 0.4983, 0.6905], ["Ti", 0.1832, 0.3009, 0.7089], ["O", 0.5054, 0.9639, 0.6363], ["O", 0.0955, 0.8428, 0.8085], ["O", 0.8605, 0.6519, 0.747], ["Ti", 0.9875, 0.1614, 0.6587], ["O", 0.5369, 0.7294, 0.7894], ["Ti", 0.1804, 0.9843, 0.6624], ["O", 0.3879, 0.4291, 0.7805], ["O", 0.1869, 0.8287, 0.9572], ["O", 0.3151, 0.141, 0.9621], ["O", 0.4957, 0.3526, 0.6819], ["O", 0.2861, 0.6089, 0.8025], ["O", 0.8951, 0.1275, 0.8608], ["Ti", 0.8147, 0.4933, 0.7278], ["O", 0.1328, 0.4993, 0.9198], ["Ti", 0.9899, 0.049, 0.8776], ["Nb", 0.1954, 0.6747, 0.7299], ["Nb", 0.6789, 0.6624, 0.9446], ["N", 0.488, 0.5328, 0.96], ["O", 0.6489, 0.6786, 0.8513], ["O", 0.0063, 0.013, 0.9625], ["O", 0.3785, 0.0964, 0.9066], ["Ti", 0.1004, 0.6294, 0.94], ["O", 0.3831, 0.8168, 0.7313], ["O", 0.1551, 0.4058, 0.8482], ["O", 0.2756, 0.3709, 0.9093], ["Ti", 0.4541, 0.7606, 0.8197], ["O", 0.8378, 0.3248, 0.9128], ["O", 0.6069, 0.3601, 0.8809], ["O", 0.8408, 0.1485, 0.6363], ["Ti", 0.5774, 0.7336, 0.8825], ["O", 0.662, 0.8985, 0.8304], ["O", 0.1645, 0.1696, 0.6807], ["O", 0.0227, 0.5685, 0.8295], ["O", 0.2953, 0.6482, 0.96], ["Ti", 0.671, 0.4908, 0.6599], ["O", 0.9867, 0.488, 0.9636], ["Nb", 0.3971, 0.5759, 0.7666], ["Ti", 0.6298, 0.1954, 0.7584], ["O", 0.4862, 0.4702, 0.6355], ["O", 0.0246, 0.4865, 0.6358], ["N", 0.2148, 0.5254, 0.7452], ["O", 0.3917, 0.8848, 0.8208], ["O", 0.6575, 0.0937, 0.687], ["O", 0.1835, 0.1473, 0.8759], ["O", 0.6305, 0.0407, 0.7456], ["Ti", 0.6518, 0.5094, 0.8514], ["O", 0.9876, 0.1852, 0.914], ["O", 0.8338, 0.5736, 0.8695], ["O", 0.1297, 0.7417, 0.7587], ["O", 0.6769, 0.6698, 0.9052], ["O", 0.9688, 0.6157, 0.9167], ["O", 0.0745, 0.954, 0.7455], ["Ti", 0.7941, 0.8201, 0.8226], ["O", 0.0355, 0.3173, 0.681], ["O", 0.9073, 0.9333, 0.9077], ["O", 0.4758, 0.1236, 0.7251], ["N", 0.3082, 0.9545, 0.683], ["Nb", 0.492, 0.6449, 0.6919], ["O", 0.8122, 0.3274, 0.7455], ["Ti", 0.1525, 0.4828, 0.6576], ["O", 0.4842, 0.0212, 0.9597], ["Nb", 0.3095, 0.4686, 0.8734], ["O", 0.3072, 0.6522, 0.6359], ["O", 0.4682, 0.149, 0.7833], ["O", 0.836, 0.6803, 0.9636], ["Nb", 0.5675, 0.2075, 0.817], ["O", 0.1944, 0.8537, 0.6356], ["Ti", 0.9773, 0.6931, 0.842], ["Ti", 0.0066, 0.3769, 0.7487], ["O", 0.1499, 0.8205, 0.8599], ["O", 0.6773, 0.3725, 0.6358], ["O", 0.3046, 0.1563, 0.6373], ["Nb", 0.9992, 0.815, 0.7679], ["O", 0.9986, 0.5211, 0.7232], ["O", 0.5063, 0.6267, 0.7304], ["O", 0.4135, 0.6654, 0.8553], ["O", 0.0054, 0.8611, 0.6768], ["Nb", 0.3181, 0.5017, 0.9399], ["Ti", 0.3387, 0.0188, 0.9426], ["Ti", 0.9797, 0.3147, 0.9334], ["O", 0.8619, 0.1681, 0.9604], ["Nb", 0.78, 0.4536, 0.9058], ["O", 0.62, 0.3781, 0.7417], ["Ti", 0.6641, 0.983, 0.6603], ["Ti", 0.8783, 0.0085, 0.9403], ["N", 0.4314, 0.4154, 0.8602], ["O", 0.871, 0.8669, 0.7889], ["O", 0.808, 0.6668, 0.6372], ["O", 0.0361, 0.2464, 0.7339], ["O", 0.632, 0.1393, 0.8495], ["O", 0.2098, 0.6578, 0.6852], ["N", 0.7066, 0.8439, 0.9567]]}, "definitions": "The barrier for holes is the channel's valence edge less the insulator's, and that for electrons is the insulator's conduction edge less the channel's. By our own rule, the glass's valence edge passes over one filled level for every 20 anions, which in oxides usually puts it 0.2 to 0.7 eV under the highest, and with nitrogen can put it further. Its conduction edge passes over up to as many empty levels that are spread over fewer than ten atoms.", "run_times": ["r²SCAN and HSE06 on the channel's crystal (4 atoms): 11 s on 16 vCPUs (Intel Xeon).", "melt, quench and vibrations of the glass with PET-MAD, 6 runs (101 atoms): 1,855 to 2,249 s each on 4 vCPUs (AMD EPYC).", "r²SCAN relaxation of the glass in the DFT code, 6 runs (101 atoms): 320 to 1,122 s each on 16 vCPUs (Intel Xeon).", "levels of the glass in the DFT code, once with HSE06 and twice with dielectric-dependent PBE0, 6 runs (101 atoms): 328 to 439 s each on 16 vCPUs (Intel Xeon).", "melt and quench of the insulator on the channel with PET-MAD, 10 runs (289 atoms): 892 to 1,860 s each on 16 vCPUs (AMD EPYC, Intel Xeon).", "r²SCAN relaxation of the stack in the DFT code, 10 runs (379 atoms): 463 to 1,381 s each on 16 vCPUs (Intel Xeon)."]}